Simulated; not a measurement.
{"formula": "CaP2O6", "space_group": "Cc", "property": "Bader charges", "method": {"name": "r²SCAN, with Bader's analysis of the density", "program": "our DFT code", "known_error": "In our tests on over 100 crystals, our DFT code's and VASP's mean charges of an element differed by 0.01 e in the median, and by about 0.3 e at most, in perchlorates, where our DFT code's match a calculation with all the electrons."}, "notes": ["Sites are numbered by element in the order of the structure's list, and are given only where an element's atoms differ by 0.05 e or more.", "A Bader charge is not an oxidation state: in a salt it's usually smaller, and in an alloy it also counts how the atoms share the space.", "Our own script averages the atoms' charges, and gives any maximum of the density on a bond between two like atoms of a non-metal or metalloid to those atoms.", "The remaining notes are on the crystal's structure and ground state.", "The gap in r²SCAN is typically 20 to 30% too narrow, by our tests."], "values": {"mean_charges_e": {"Ca": 1.69, "P": 3.88, "O": -1.57}, "charges_of_unlike_sites_e": {"O1": -1.56, "O2": -1.61, "O3": -1.55, "O4": -1.56, "O5": -1.56, "O6": -1.61, "O7": -1.59, "O8": -1.56, "O9": -1.56, "O10": -1.6, "O11": -1.55, "O12": -1.56}, "mean_basin_volumes_Å3": {"Ca": 12.4, "P": 2.9, "O": 16.3}}, "structure": {"cell": {"a": 9.571, "b": 9.497, "c": 10.398, "beta": 93.37}, "sites": [["Ca", "4a", 0, 0.008, 0], ["Ca", "4a", 0.1739, 0.3197, 0.4835], ["P", "4a", 0.1836, 0.3122, 0.9131], ["P", "4a", 0.3776, 0.0138, 0.5965], ["P", "4a", 0.4126, 0.2676, 0.7495], ["P", "4a", 0.4378, 0.2337, 0.2435], ["O", "4a", 0.0275, 0.1778, 0.3404], ["O", "4a", 0.0656, 0.3578, 0.8064], ["O", "4a", 0.1259, 0.215, 0.0074], ["O", "4a", 0.2446, 0.0808, 0.5447], ["O", "4a", 0.26, 0.4433, 0.9535], ["O", "4a", 0.2839, 0.2179, 0.8285], ["O", "4a", 0.3368, 0.1081, 0.1954], ["O", "4a", 0.3612, 0.3631, 0.6422], ["O", "4a", 0.3682, 0.3155, 0.3442], ["O", "4a", 0.4607, 0.1214, 0.6945], ["O", "4a", 0.4809, 0.0404, 0.0087], ["O", "4a", 0.4937, 0.311, 0.1324]], "relaxed_in": "r²SCAN", "starting_structure": "a measured one from the Crystallography Open Database"}, "ground_state": {"method": "r²SCAN", "program": "our DFT code", "energy_above_hull_meV_per_atom": 0, "magnetic_order": "none"}, "run_times": {"this_property": ["Our DFT code, r²SCAN single point with Bader charges (36 atoms, 96 k-points): 44 s on 16 vCPUs (AMD EPYC)."]}}